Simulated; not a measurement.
{"formula": "BaGa2UI8", "space_group": "P2/m", "property": "magnetic ground state among collinear orders", "method": {"name": "r²SCAN+U (U = 1 eV on uranium)", "program": "dft", "known_error": "On oxides and halides of Ce and uranium we have tested it on only two measured magnets, which are too few to give its error."}, "notes": ["The moments are spins alone, and a site's is that within a sphere whose radius is about 0.4 of its atom's shortest bond.", "A label such as I2 counts that element's sites, in the structure's order.", "The values with spin–orbit coupling rest on a further run, with no atom moved and the spins started along c. All the others leave it out. A small change in an actinide's spin doesn't show that the coupling matters little.", "The moments on uranium are the spins alone, without the orbital moment, which opposes the spin and is usually as large or larger. The real moments on uranium, and their order, may be quite different, or they may vanish.", "In our tests on UO₂, CeO₂ and CeF₃, the gap in r²SCAN+U was about 1 to 3 eV too narrow (against the measured gaps in Chen and Kaltsoyannis, J. Phys. Chem. C 126, 11426, 2022; Lukens et al., Chemical Science, 2023; and Itoh et al., Journal of Luminescence, 2009)."], "caution": "Some of these results are doubtful; see the notes after them.", "structure": {"cell": {"a": 7.419, "b": 9.724, "c": 7.843, "beta": 90.68}, "sites": [["Ba", "1a", 0, 0, 0], ["Ga", "2l", 0.5, 0.2348, 0.5], ["U", "1b", 0, 0.5, 0], ["I", "2m", 0.2681, 0, 0.358], ["I", "2n", 0.224, 0.5, 0.3156], ["I", "4o", 0.2449, 0.2769, 0.8496]], "relaxed_in": "r²SCAN+U (U = 1 eV on uranium)", "starting_structure": "a calculated one from the Alexandria database"}, "values": {"magnetic_order": "antiferromagnetic", "kind_of_order_is_decided_in_this_method": false, "net_moment_μB_per_formula_unit": 0.0, "site_moments_μB": {"U": [2.12, -2.12], "I2": [0.06, -0.06]}, "with_spin_orbit": {"sizes_of_spin_moments_μB": {"U": 2.0}}, "without_it_on_the_same_k_points": {"sizes_of_spin_moments_μB": {"U": 2.12}}, "list_of_orders": [{"order": "the ground state's order (spins opposed in all of the U–U pairs at 7.42 Å, all at 7.84 Å and none at 9.72 Å)", "energy_meV_per_magnetic_atom": -0.5}, {"order": "spins opposed in all of the U–U pairs at 7.42 Å, all at 7.84 Å and all at 9.72 Å", "energy_meV_per_magnetic_atom": -0.5}, {"order": "spins opposed in all of the U–U pairs at 7.42 Å, none at 7.84 Å and none at 9.72 Å", "energy_meV_per_magnetic_atom": -0.4}, {"order": "spins opposed in all of the U–U pairs at 7.42 Å, none at 7.84 Å and all at 9.72 Å", "energy_meV_per_magnetic_atom": -0.3}, {"order": "parallel spins", "energy_meV_per_magnetic_atom": 0}]}, "ground_state": {"method": "r²SCAN+U", "program": "dft", "energy_above_hull_meV_per_atom": 124}, "notes_on_the_results": {"notes": ["By their coarse meshes of k-points, the list's energies can be several meV off.", "The magnetic order is undecided, since the lowest states are too close to rank with confidence. One of them has a net moment of 2.0 μB per formula unit, and the values are for another. Spins are opposed in all of the U–U pairs at 7.42 Å and in all at 7.84 Å. The spins form alternating (1 0 −1) layers, 5.4 Å apart. With its spins parallel, the net moment is 2.00 μB per formula unit, which counts the spin outside the spheres too. The spins lie 7.4 Å or more apart and hardly couple, so they would be paramagnetic at all but the lowest temperatures.", "This is the lowest state found from nine collinear starts. The list's distances and energies, per U, are from rougher runs with fewer k-points, on the structure relaxed from parallel spins. With the full k-points, and relaxed only where that promised a gain, this state lies 0.5 meV per U below parallel spins. Relaxing this order promised next to no gain, so its structure is the one to which the parallel start relaxed. The list leaves out further states, from −0.3 up.", "An order of the f orbitals strains the crystal by up to 0.3% and shifts atoms by up to 0.02 Å, which is averaged out in the structure that is given.", "The electrons with a U may settle in several states, and this is the lowest that a search found in this cell. The orbitals with a U have less symmetry than the starting structure, and the atoms were free to follow.", "The ground state's band edges weren't searched for again with spin–orbit coupling, so its gap with that may be too wide."]}}